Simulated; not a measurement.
{"formula": "Au7P10I", "space_group": "P-31m", "property": "Seebeck coefficient against doping and temperature", "of": {"carriers": "electrons"}, "method": {"name": "Boltzmann equation at a constant relaxation time, on HSE06's bands with spin–orbit coupling, as our own script fitted them to its levels and r²SCAN's", "program": "The DFT code and BoltzTraP2 26.3.1", "known_error": "In our tests on 16 doped crystals with gaps under 1 eV in r²SCAN, it missed 66 measured coefficients by 20 μV/K in the median, and nine in ten by under 70. Our checks add no k-points between the lines that a note describes, so a value can occasionally be off by several times what they show, above all where many bands cross near an edge, as in a supercell."}, "notes": ["Each mass is that of one parabolic band with as many electrons and the same conductivity or Seebeck coefficient. Those are of the electrons alone, and count the undoped crystal's own among them.", "The values without an axis are for grains of all orientations side by side.", "While one sign of carrier conducts, the coefficient depends on how the relaxation time changes with energy, and not on its length. The second set of values has scattering in proportion to the density of states, which in doped crystals missed measurements by more, nearly always falling short, and sometimes had the wrong sign.", "Doping only moves the Fermi level in the static crystal's bands, which is crude at 10²¹ per cm³. Phonon drag and polarons are left out, and whether the crystal can be so doped or so heated isn't calculated.", "The remaining notes are on the crystal's structure and ground state.", "With spin–orbit coupling a gap in r²SCAN is usually too narrow, so it needn't be nearer the real one than the gap without."], "caution": "Some of these results are doubtful; see the notes after them.", "values": {"net_doping_per_cm3": [1e+18, 1e+19, 1e+20, 1e+21], "seebeck_coefficient_microvolt_per_K": {"300 K": [-398, -204, -53, null], "600 K": [-475, -279, -105, null], "900 K": [-383, -330, -156, null]}, "seebeck_coefficient_with_scattering_by_density_of_states_microvolt_per_K": {"300 K": [-371, -180, -35, null], "600 K": [-442, -246, -66, null], "900 K": [-444, -282, -94, null]}, "seebeck_coefficient_by_axis_microvolt_per_K": {"a": {"300 K": [-404, -210, -54, null], "600 K": [-480, -284, -109, null], "900 K": [-318, -336, -163, null]}, "c": {"300 K": [-392, -198, -50, null], "600 K": [-469, -272, -100, null], "900 K": [-478, -324, -147, null]}}, "conductivity_over_relaxation_time_1e18_per_ohm_m_s": {"300 K": [0.067, 0.68, 7.3, null], "600 K": [0.07, 0.7, 7.1, null], "900 K": [0.11, 0.71, 7.0, null]}, "conductivity_over_relaxation_time_by_axis_1e18_per_ohm_m_s": {"a": {"300 K": [0.052, 0.54, 6.2, null], "600 K": [0.057, 0.58, 6.1, null], "900 K": [0.095, 0.6, 6.0, null]}, "c": {"300 K": [0.096, 0.97, 9.5, null], "600 K": [0.096, 0.96, 9.2, null], "900 K": [0.13, 0.93, 8.8, null]}}, "undoped_seebeck_coefficient_microvolt_per_K": {"600 K": -219, "900 K": -206}, "undoped_seebeck_coefficient_with_scattering_by_density_of_states_microvolt_per_K": {"600 K": -694, "900 K": -475}, "undoped_seebeck_coefficient_by_axis_microvolt_per_K": {"a": {"600 K": 12, "900 K": -62}, "c": {"600 K": -698, "900 K": -493}}, "undoped_conductivity_over_relaxation_time_1e18_per_ohm_m_s": {"600 K": 0.0029, "900 K": 0.069}, "undoped_conductivity_over_relaxation_time_by_axis_1e18_per_ohm_m_s": {"a": {"600 K": 0.0029, "900 K": 0.069}, "c": {"600 K": 0.0028, "900 K": 0.07}}, "undoped_carriers_of_each_sign_per_cm3": {"600 K": 2.8e+16, "900 K": 7.2e+17}, "fermi_level_above_the_conduction_band_bottom_eV": {"300 K": [-0.06, 0.01, 0.18, null], "600 K": [-0.16, -0.03, 0.17, null], "900 K": [-0.26, -0.1, 0.14, null]}, "conductivity_mass_in_electron_masses": {"300 K": [0.42, 0.41, 0.39, null], "600 K": [0.4, 0.4, 0.4, null], "900 K": [0.4, 0.4, 0.41, null]}, "seebeck_mass_in_electron_masses": {"300 K": [0.48, 0.46, 0.38, null], "600 K": [0.44, 0.43, 0.41, null], "900 K": [0.44, 0.44, 0.47, null]}, "highest_power_factor_over_relaxation_time_1e10_W_per_m_K2_s": {"300 K": 5.7, "600 K": 18, "900 K": 30}, "doping_at_that_power_factor_per_cm3": {"300 K": 6e+20, "600 K": 6e+20, "900 K": 6e+20}, "seebeck_coefficient_at_that_power_factor_microvolt_per_K": {"300 K": -38, "600 K": -66, "900 K": -90}, "with_a_coefficient_of_at_least_100_microvolt_per_K": {"highest_power_factor_over_relaxation_time_1e10_W_per_m_K2_s": {"300 K": 3.2, "600 K": 8.1, "900 K": 29}, "doping_at_that_power_factor_per_cm3": {"300 K": 2e+19, "600 K": 6e+19, "900 K": 4e+20}, "seebeck_coefficient_at_that_power_factor_microvolt_per_K": {"300 K": -142, "600 K": -141, "900 K": -100}}, "gap_of_these_bands_eV": 0.83}, "structure": {"cell": {"a": 6.236, "c": 11.148}, "sites": [["Au", "2c", "1/3", "2/3", 0], ["Au", "2e", 0, 0, 0.2782], ["Au", "3g", 0.5, 0, 0.5], ["P", "4h", "1/3", "2/3", 0.2079], ["P", "6k", 0.375, 0, 0.301], ["I", "1a", 0, 0, 0]], "relaxed_in": "r²SCAN", "starting_structure": "a measured one from the Crystallography Open Database"}, "ground_state": {"method": "r²SCAN", "program": "dft", "energy_above_hull_meV_per_atom": 0, "magnetic_order": "none"}, "notes_on_the_results": {"notes": ["The bands are r²SCAN's, corrected by a fit to HSE06's own levels at 34 k-points. Near the edges the fit misses a point that is left out of it by about 4 meV, on average.", "The bands have a gap of 0.83 eV, against a gap of 0.57 eV in r²SCAN with spin–orbit coupling. HSE06 was made self-consistent on a thin k-mesh, which can widen a narrow gap by about 0.05 eV.", "Within 0.3 eV of their bottom, the conduction bands have minima at Γ (one valley).", "The sums count the calculated bands' states within 1.2 eV of the band edges, with BoltzTraP2's limit on the Fermi function's argument (fd._FD_XMAX) set to 60. For the second set, our script finds the mean squared velocity at each energy in bins of 0.005 meV, on up to eight randomly shifted k-meshes.", "BoltzTraP2 interpolated the bands from 234 k-points that symmetry leaves distinct, and misses further points near the edges by about 1 meV. The crystal's lattice planes lie up to 11.1 Å apart, so each k-point near a band edge was put on a line of 16 across the zone, at right angles to those planes. As a check, the sums were repeated with lines of half as many, and with a Fourier series that is smoother from one line to the next, each time with other random shifts. That changes the given tables of Seebeck coefficients and conductivities by 1% or less, with a coefficient's size taken as at least 86 μV/K and at most 500.", "The undoped crystal's own electrons and holes change the coefficient by 10 μV/K or more up to 10¹⁸ per cm³ at 900 K, and the second set's often at heavier doping and lower temperature too. Those values hang on the gap, and on giving electrons and holes the same relaxation time.", "The undoped values hang on the gap, and the coefficient above all on the assumption that electrons and holes have the same relaxation time. At 600 K they hold only for a perfect crystal, since a real one's defects can outnumber so few carriers. At 300 K so few carriers cross the gap that they aren't given.", "A null Seebeck coefficient at one doping is where the Fermi level would lie over 0.5 eV beyond the gap, which wasn't calculated.", "The highest power factor is sought among the dopings of 10¹⁷ to 10²¹ per cm³ that give the coefficient the carriers' own sign, and leave the Fermi level within 0.5 eV of the gap. At 300 K it is still rising at one of those limits. At 300, 600 and 900 K its coefficient is under 100 μV/K in size, so the carriers' own conduction of heat would leave a poor thermoelectric.", "The remaining notes are on the crystal's structure and ground state.", "In our tests on compounds of Rh, Ir, Pd, Pt or Au with oxygen or a halogen, so narrow a gap in r²SCAN was typically 45 to 65% narrower than HSE06's, which may itself be too wide."]}, "run_times": {"this_property": ["r²SCAN+SOC single point with band energies, 5 runs (18 atoms, 75 k-points): from 13 s (bands at 4 k-points) to 94 s (bands at 63 k-points) on 16 vCPUs (Intel Xeon), summing to 3.5 min.", "Gaussian-process model of a hybrid's correction to the bands, 3 runs: 1 to 2 s each on 4 vCPUs (Intel Xeon), summing to 4 s.", "HSE06+SOC single point with band energies, 4 runs (18 atoms, 12 k-points, light settings): from 1.8 min to 2.5 min (both of those: bands at 6 k-points) on 32 vCPUs (Intel Xeon), summing to 8.6 min.", "r²SCAN+SOC single point with band energies, 2 runs (18 atoms, 75 k-points, bands at 67 k-points): 54 s to 2.2 min each on 16 vCPUs (Intel Xeon).", "BoltzTraP2, band interpolation and Boltzmann transport, 3 runs (18 atoms, 10 bands): from 10 s (234 irreducible k-points) to 11 s (170 irreducible k-points) on 4 vCPUs (Intel Xeon), summing to 31 s.", "BoltzTraP2, band interpolation and search for valleys (18 atoms, 10 bands, 106 irreducible k-points): 3 s on 4 vCPUs (Intel Xeon).", "Together these used 6.4 vCPU-hours."]}}